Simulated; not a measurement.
{"formula": "MnPt5Zn4", "space_group": "P4/mmm", "property": "altermagnetism and spin splitting", "method": {"name": "r²SCAN", "program": "dft", "known_error": "Its classing of a given order agreed with a second analysis for all 137 antiferromagnets in our tests, so it is as sure as the calculated order and structure."}, "notes": ["In the calculated order, spins are opposed in all of the Mn–Mn pairs at 2.85 Å and in none at 4.03 Å. The real crystal's pattern can be another.", "The values leave out spin–orbit coupling.", "The remaining notes are on the crystal's structure and ground state.", "r²SCAN can give a metal moments that are too large, or that the real one lacks, and can choose the wrong order."], "structure": {"cell": {"a": 2.852, "c": 17.546}, "sites": [["Mn", "1a", 0, 0, 0], ["Pt", "1d", 0.5, 0.5, 0.5], ["Pt", "2h", 0.5, 0.5, 0.1037], ["Pt", "2h", 0.5, 0.5, 0.3016], ["Zn", "2g", 0, 0, 0.2029], ["Zn", "2g", 0, 0, 0.4008]], "relaxed_in": "r²SCAN", "starting_structure": "a calculated one from the Alexandria database"}, "values": {"is_altermagnet": false, "largest_spin_moment_within_a_sphere_μB": 4.04}, "ground_state": {"method": "r²SCAN", "program": "dft", "energy_above_hull_meV_per_atom": 1, "magnetic_order": "antiferromagnetic"}, "notes_on_the_results": {"notes": ["It isn't an altermagnet, since a translation takes one spin's atoms to the other's, which makes the two spins' bands the same at every k-point. None of the orders that were searched is one."]}}